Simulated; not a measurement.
{"formula": "GeO2", "space_group": "Pbcn", "property": "quasiparticle band gap", "method": {"name": "G₀W₀ from r²SCAN, without phonons or spin–orbit coupling, but for the values that name the coupling", "program": "dft", "known_error": "In our tests on 25 oxides such as SnO₂, CaO and LaAlO₃, G₀W₀ from r²SCAN missed 12 measured band gaps by 0.4 eV on average, either way, and lay 0.3 above 13 edges of absorption."}, "notes": ["For the gap with spin–orbit coupling, each band edge is moved as the coupling moves it in r²SCAN.", "Excitons absorb light below this gap: by some tens of meV in a covalent semiconductor, by up to several tenths of an eV in an oxide, and by 1 to 4 eV where molecular ions or separate groups, such as NO₂⁻ or VO₄³⁻, hold them.", "The DFT code gives the quasiparticle levels, and our own scripts extrapolate them in plane waves and k-points and interpolate them onto a denser mesh of k-points.", "Coordinates of k are in the reciprocal axes of the conventional cell."], "caution": "Some of these results are doubtful; see the notes after them.", "structure": {"cell": {"a": 4.31, "b": 5.326, "c": 4.771}, "sites": [["Ge", "4c", 0, 0.1578, 0.25], ["O", "8d", 0.2319, 0.1133, 0.5794]], "relaxed_in": "r²SCAN", "starting_structure": "a calculated one from the Materials Project"}, "values": {"band_gap_eV": 4.61, "gap_type": "direct, or nearly so", "valence_top_at": "Γ", "conduction_bottom_at": "Γ", "least_direct_gap_eV": 4.61, "numerical_error_eV": 0.06, "quasiparticle_weight_at_valence_top": 0.79, "quasiparticle_weight_at_conduction_bottom": 0.84, "gap_between_the_same_states_in_r²SCAN_eV": 2.81, "gap_between_the_same_states_with_bare_exchange_eV": 12.8, "band_gap_with_spin_orbit_eV": 4.61, "least_direct_gap_with_spin_orbit_eV": 4.61}, "measured": ["Measured on GeO2 (rutile, P42/mnm): band gap 4.68 eV.", "Measured on GeO2 (rutile, P42/mnm): band gap 4.68 eV (10 K, optical absorption).", "Measured on GeO2 (rutile, P42/mnm): optical gap 5.35 eV (direct-allowed transition)."], "ground_state": {"method": "r²SCAN", "program": "dft", "energy_above_hull_meV_per_atom": 36, "band_gap_eV": 2.81, "magnetic_order": "none"}, "notes_on_the_results": {"notes": ["Other k-points, in another valley or along a flat band, lie so near an edge in energy that whether the gap is direct is too close to tell. Taken at face value, the valence band is 0.04 eV lower at a point near k = (0, 0.2, 0.14) than at Γ.", "On 64 k-points, with the screening and the empty bands cut off at 100 eV, G₀W₀'s gap is an unconverged 4.37 eV. Extrapolating the mesh, from 32 and 64 points, changes that by −0.01 eV. Extrapolating the basis, by runs with harder PAW files and cutoffs of up to 400 eV on a coarser mesh, and by a remainder that is fitted to higher cutoffs in small cells, changes it by +0.25 eV. The numerical error is about ±0.06 eV, mostly from the basis.", "Spin–orbit coupling changes r²SCAN's gap by under 0.02 eV.", "The remaining notes are on the crystal's structure and ground state.", "The crystal lies 36 meV per atom above another structure of this formula, one from the Materials Project in space group P4_2/mnm."]}, "run_times": {"this_property": ["G₀W₀@r²SCAN quasiparticle energies with their ground state, 5 runs (12 atoms): from 11 s (4 k-points, 301 bands, 100 eV screening cutoff) to 41 s (4 k-points, 1,095 bands, 260 eV screening cutoff) on 4 vCPUs (AMD EPYC), summing to 2.2 min.", "G₀W₀@r²SCAN quasiparticle energies with their ground state (12 atoms, 4 k-points, 2,041 bands, 400 eV screening cutoff): 34 s on 16 vCPUs (AMD EPYC).", "r²SCAN single point with band energies (12 atoms, 96 k-points, bands at 18 k-points): 6 s on 4 vCPUs (AMD EPYC).", "r²SCAN+SOC single point with band energies (12 atoms, 96 k-points, with a search for the band edges over many further k-points): 8 s on 16 vCPUs (AMD EPYC).", "Together these used 21 vCPU-minutes."]}}